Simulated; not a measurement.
{"formula": "La2Cu2O5", "space_group": "Pbam", "property": "orbital make-up of the electronic states", "method": {"name": "r²SCAN, with Löwdin's projections of the states", "program": "our DFT code", "known_error": "In our tests on 61 crystals, our DFT code and VASP agreed within 0.05 eV on a centre and 1 point on a share nine times in ten, but another choice of orbitals often changes a share by 10 to 60% of itself, and typically moves a centre by 0.1 eV, or by 0.3 for an early metal's d and 0.7 for a metal's p."}, "notes": ["Our DFT code projects the states on free atoms' orbitals, made orthogonal by Löwdin's method, and our own script averages over energy, so counts and shares are approximate.", "A shell's centre is the mean energy of the middle 80% of its filled states, over all its element's atoms, and its marks are the means around their 10% and 90% points. Its count includes its share of the bonds, so a formally empty shell has one too.", "What a shell has below the lowest energy that is counted, as in the 2s bands of N, O and F, is left out, so its count can be short.", "Energies are from the valence-band top, and states are counted down to −12 eV. A shell may have gaps between its marks, so its centre is a mean and needn't be a level. Weight in a distant band can pull a mark far out, and the centre too.", "The shares of the highest filled and the lowest empty state are means over any states that are degenerate with them. Those within 0.3 eV can differ, since a flatter band nearby can outweigh that state.", "The rest of the states lies in shells that aren't named, such as most elements' outer s, or in no orbital, as between the atoms. Most metals' empty p shells aren't projected on, so their neighbours' counts and shares take in part of that weight.", "The d shell of La is wide enough to take in part of the neighbours' states, so its weight in the filled states can be too high.", "The f shell of La is empty in the free atom, so its count is mixed in from other states, and its weight in the filled states depends much on the projection.", "The remaining notes are on the crystal's structure and ground state.", "r²SCAN can choose the wrong magnetic order, or give one to a crystal that really has none."], "caution": "The crystal's structure or ground state is in some doubt; see the notes after the results.", "values": {"filled_shells": {"La 5d": {"electrons_per_atom": 1.2, "centre_eV": -3.68, "lower_mark_eV": -5.5, "upper_mark_eV": -1.6}, "La 4f": {"electrons_per_atom": 0.2, "centre_eV": -2.61, "lower_mark_eV": -4.9, "upper_mark_eV": -1.2}, "Cu 3d": {"electrons_per_atom": 9.2, "centre_eV": -2.64, "lower_mark_eV": -5.0, "upper_mark_eV": -1.0}, "O 2p": {"electrons_per_atom": 4.9, "centre_eV": -3.32, "lower_mark_eV": -5.6, "upper_mark_eV": -1.2}}, "shares_within_0.3_eV_of_the_valence_band_top_percent": {"O 2p": 52, "Cu 3d": 40, "La 5d": 1, "La 4f": 1, "the rest": 5}, "shares_within_0.3_eV_of_the_conduction_band_bottom_percent": {"Cu 3d": 56, "O 2p": 32, "La 5d": 2, "La 4f": 1, "the rest": 9}, "shares_of_the_highest_filled_state_percent": {"O 2p": 55, "Cu 3d": 39, "La 5d": 1, "La 4f": 1, "the rest": 4}, "shares_of_the_lowest_empty_state_percent": {"Cu 3d": 57, "O 2p": 25, "La 5d": 4, "La 4f": 2, "the rest": 12}}, "structure": {"cell": {"a": 5.472, "b": 10.504, "c": 3.883}, "sites": [["La", "4g", 0.193, 0.1382, 0], ["Cu", "4h", 0.2056, 0.3945, 0.5], ["O", "2b", 0, 0, 0.5], ["O", "4g", 0.2135, 0.3964, 0], ["O", "4h", 0.0768, 0.7113, 0.5]], "relaxed_in": "r²SCAN", "starting_structure": "a measured one from the Crystallography Open Database"}, "ground_state": {"method": "r²SCAN", "program": "our DFT code", "energy_above_hull_meV_per_atom": 13, "magnetic_order": "antiferromagnetic"}, "notes_on_the_results": {"notes": ["The remaining notes are on the crystal's structure and ground state.", "Without a U, the gap in r²SCAN of a compound with moments on an open d shell can be several times too narrow."]}, "run_times": {"this_property": ["Our DFT code, r²SCAN single point with density of states (36 atoms, 72 k-points, 420-point k-mesh for the density of states, spin-polarised): 4.4 min on 16 vCPUs (AMD EPYC)."]}}